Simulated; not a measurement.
{"series": "Core levels after adsorption of compounds of Ti on amorphous InGaZnO₄ with 6.9 OH per nm²", "what_changes": "the ligands", "about": "These values are gathered from the members' own records, and the series may have further members that aren't given here. A pair of members is compared in the methods that have both. The methods disagree on it if two put it in opposite orders, each by more than any stated margin, and it's otherwise too close to tell if one is within that margin. Signs are counted likewise. A percentage is null where the mean size is within the margin. Agreement between methods doesn't show that they're right.", "quantities": [{"quantity": "Ti 2p3/2 binding energy from the clean face's vacuum level, in eV", "methods_and_checks": ["Plane-wave PAW DFT in VASP 6.6.1, as the difference of total energies with and without a core hole, corrected on a surface for the hole's periodic images. Each functional takes the same structure, which r²SCAN+rVV10 in our DFT code relaxed, mostly from a learned potential's proposal. Each element's binding energies are tied to one measured line, so the functionals' agreement on their size shows little, and it's their changes between members that test them. The runs have a frozen core, and on our test molecules r²SCAN's 2p shifts of Al, Si, P and S were on average 6 to 7% larger than all-electron PySCF's, by up to 0.6 eV, and some metals' were off by as large a share or more. A small shift whose initial- and final-state parts nearly cancel can be off by a larger one. A member with unlike atoms of an element gives the sort that its note names. Unless the quantity names an element, that atom can be of another element from one member to the next, as the one that binds comes first. Outside metals each face has its own zero, its vacuum level, so a change of binding energy between faces includes that of their potentials, and spectra wouldn't show it as it stands. Members can differ in their site and coverage, and their own records have the known errors."], "members": [{"member": "TiCl4", "note": "2p3/2 of Ti in TiCl4, bonded to 4 Cl, and to O of the surface; its own record has a doubt; its sort is unchecked against measurements. Its energy was slow to settle, probably as electrons drifted into a level that the hole pulls down, so every functional's value may include some or all of that transfer.", "r²SCAN": 462.43, "HSE06": 462.64, "PBEsol": 462.0}, {"member": "Ti(NMe2)4", "note": "2p3/2 of Ti in Ti(NMe2)4, bonded to 4 N, and to O of the surface; its sort is unchecked against measurements", "r²SCAN": 460.72, "HSE06": 460.76, "PBEsol": 460.37}], "agreement": {"margin": 0.1, "all methods": {"on_each_member's_sign": {"agree": 2, "disagree": 0}, "on_each_pair's_order": {"agree": 1, "disagree": 0}}, "HSE06 against r²SCAN": {"on_each_member's_sign": {"agree": 2, "disagree": 0}, "on_each_pair's_order": {"agree": 1, "disagree": 0}, "mean_difference": 0.125, "mean_absolute_difference_as_percent_of_the_mean_size": 0.0, "mean_absolute_difference_in_changes_between_members_as_percent_of_their_mean_size": 9.9}, "PBEsol against r²SCAN": {"on_each_member's_sign": {"agree": 2, "disagree": 0}, "on_each_pair's_order": {"agree": 1, "disagree": 0}, "mean_difference": -0.39, "mean_absolute_difference_as_percent_of_the_mean_size": 0.1, "mean_absolute_difference_in_changes_between_members_as_percent_of_their_mean_size": 4.7}}}, {"quantity": "shift of the named atom's line from the free molecule's, in eV", "methods_and_checks": ["Plane-wave PAW DFT in VASP 6.6.1, as the difference of total energies with and without a core hole, corrected on a surface for the hole's periodic images. Each functional takes the same structure, which r²SCAN+rVV10 in our DFT code relaxed, mostly from a learned potential's proposal. Each element's binding energies are tied to one measured line, so the functionals' agreement on their size shows little, and it's their changes between members that test them. The runs have a frozen core, and on our test molecules r²SCAN's 2p shifts of Al, Si, P and S were on average 6 to 7% larger than all-electron PySCF's, by up to 0.6 eV, and some metals' were off by as large a share or more. A small shift whose initial- and final-state parts nearly cancel can be off by a larger one. A member with unlike atoms of an element gives the sort that its note names. Unless the quantity names an element, that atom can be of another element from one member to the next, as the one that binds comes first. Outside metals each face has its own zero, its vacuum level, so a change of binding energy between faces includes that of their potentials, and spectra wouldn't show it as it stands. Members can differ in their site and coverage, and their own records have the known errors."], "members": [{"member": "TiCl4", "note": "2p3/2 of Ti in TiCl4, bonded to 4 Cl, and to O of the surface; counted from free TiCl4's Ti bonded to 4 Cl; its own record has a doubt; its sort is unchecked against measurements. Its energy was slow to settle, probably as electrons drifted into a level that the hole pulls down, so every functional's value may include some or all of that transfer.", "r²SCAN": -2.52, "HSE06": -2.32, "PBEsol": -2.55}, {"member": "Ti(NMe2)4", "note": "2p3/2 of Ti in Ti(NMe2)4, bonded to 4 N, and to O of the surface; counted from free Ti(NMe2)4's Ti bonded to 4 N; its sort is unchecked against measurements", "r²SCAN": 0.15, "HSE06": 0.19, "PBEsol": 0.06}], "agreement": {"margin": 0.1, "all methods": {"on_each_member's_sign": {"agree": 1, "disagree": 0, "too_close_to_tell": 1}, "on_each_pair's_order": {"agree": 1, "disagree": 0}}, "HSE06 against r²SCAN": {"on_each_member's_sign": {"agree": 2, "disagree": 0}, "on_each_pair's_order": {"agree": 1, "disagree": 0}, "mean_difference": 0.12, "mean_absolute_difference_as_percent_of_the_mean_size": 9.0, "mean_absolute_difference_in_changes_between_members_as_percent_of_their_mean_size": 6.0}, "PBEsol against r²SCAN": {"on_each_member's_sign": {"agree": 1, "disagree": 0, "too_close_to_tell": 1}, "on_each_pair's_order": {"agree": 1, "disagree": 0}, "mean_difference": -0.06, "mean_absolute_difference_as_percent_of_the_mean_size": 4.5, "mean_absolute_difference_in_changes_between_members_as_percent_of_their_mean_size": 2.2}}}, {"quantity": "shift from the substrate's own line, of a surface atom that the species has changed, in eV", "methods_and_checks": ["Plane-wave PAW DFT in VASP 6.6.1, as the difference of total energies with and without a core hole, corrected on a surface for the hole's periodic images. Each functional takes the same structure, which r²SCAN+rVV10 in our DFT code relaxed, mostly from a learned potential's proposal. Each element's binding energies are tied to one measured line, so the functionals' agreement on their size shows little, and it's their changes between members that test them. The runs have a frozen core, and on our test molecules r²SCAN's 2p shifts of Al, Si, P and S were on average 6 to 7% larger than all-electron PySCF's, by up to 0.6 eV, and some metals' were off by as large a share or more. A small shift whose initial- and final-state parts nearly cancel can be off by a larger one. A member with unlike atoms of an element gives the sort that its note names. Unless the quantity names an element, that atom can be of another element from one member to the next, as the one that binds comes first. Outside metals each face has its own zero, its vacuum level, so a change of binding energy between faces includes that of their potentials, and spectra wouldn't show it as it stands. Members can differ in their site and coverage, and their own records have the known errors."], "members": [{"member": "TiCl4", "note": "3d5/2 of surface In bonded to 4 O, and to Cl of the species; its sort is unchecked against measurements", "r²SCAN": 0.73, "HSE06": 0.77, "PBEsol": 0.69}, {"member": "Ti(NMe2)4", "note": "1s of surface O bonded to H and Ga, and to Ti of the species; its sort is unchecked against measurements", "r²SCAN": 1.57, "HSE06": 1.61, "PBEsol": 1.39}], "agreement": {"margin": 0.1, "all methods": {"on_each_member's_sign": {"agree": 2, "disagree": 0}, "on_each_pair's_order": {"agree": 1, "disagree": 0}}, "HSE06 against r²SCAN": {"on_each_member's_sign": {"agree": 2, "disagree": 0}, "on_each_pair's_order": {"agree": 1, "disagree": 0}, "mean_difference": 0.04, "mean_absolute_difference_as_percent_of_the_mean_size": 3.5, "mean_absolute_difference_in_changes_between_members_as_percent_of_their_mean_size": 0.0}, "PBEsol against r²SCAN": {"on_each_member's_sign": {"agree": 2, "disagree": 0}, "on_each_pair's_order": {"agree": 1, "disagree": 0}, "mean_difference": -0.11, "mean_absolute_difference_as_percent_of_the_mean_size": 9.6, "mean_absolute_difference_in_changes_between_members_as_percent_of_their_mean_size": 16.7}}}]}